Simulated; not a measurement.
{"formula": "BaMo3O10", "space_group": "P2_1/c", "property": "point defect", "of": {"defect": "C on O's site", "site": ["O", "4e", 0.3663, 0.1205, 0.1149]}, "method": {"name": "DD-RSH-CAM supercell at one k-point, with the atoms held where r²SCAN left them after a search in PBEsol, and corrected for its size", "program": "VASP 6.6.1, with our DFT code for the band gap and the permittivities, and pydefect 0.10.1 for the correction", "known_error": "Four deep acceptors' levels were 0.4 to 1.2 eV deeper than measured."}, "notes": ["The remaining notes are on the crystal's structure and ground state.", "The gap in r²SCAN is typically 20 to 30% too narrow, by our tests."], "caution": "Some of these results are doubtful; see the notes after them.", "values": {"host_band_gap_eV": 4.95, "stable_charges": null, "transition_levels": [{"charges": "+4/+3", "above_valence_band_eV": 3.37, "below_conduction_band_eV": 1.57}, {"charges": "+3/+1", "above_valence_band_eV": null, "below_conduction_band_eV": null}, {"charges": "+1/-2", "above_valence_band_eV": 4.23, "below_conduction_band_eV": 0.72}]}, "structure": {"cell": {"a": 7.064, "b": 7.571, "c": 15.137, "beta": 106.35}, "sites": [["Ba", "4e", 0.1779, 0.1278, 0.3165], ["Mo", "4e", 0.2818, 0.137, 0.6002], ["Mo", "4e", 0.3296, 0.6473, 0.6348], ["Mo", "4e", 0.3479, 0.6276, 0.4148], ["O", "4e", 0.1069, 0.1468, 0.6607], ["O", "4e", 0.111, 0.6113, 0.6617], ["O", "4e", 0.1466, 0.1297, 0.4877], ["O", "4e", 0.189, 0.6152, 0.3066], ["O", "4e", 0.1961, 0.6359, 0.4909], ["O", "4e", 0.3439, 0.6128, 0.1195], ["O", "4e", 0.3663, 0.1205, 0.1149], ["O", "4e", 0.4332, 0.6394, 0.9157], ["O", "4e", 0.4318, 0.1128, 0.929], ["O", "4e", 0.4954, 0.135, 0.7577]], "relaxed_in": "r²SCAN", "starting_structure": "a calculated one from the Alexandria database"}, "ground_state": {"method": "r²SCAN", "program": "our DFT code", "energy_above_hull_meV_per_atom": 6, "magnetic_order": "none"}, "notes_on_the_results": {"notes": ["Charges from +4 to −2 were calculated, in a supercell of 112 atoms whose images lie 10.4 Å apart. There, at one mean-value k-point, away from Γ, VASP relaxed 25 defect structures with PBEsol, and then, with r²SCAN, the best at each charge that the defect held. A relaxation stops, often at its first step in the second functional, once it is predicted to gain under 4 meV more in the first or 8 meV in the second, and that gain is counted. One that runs out of steps may have up to 50 meV left. The size correction (after Kumagai and Oba) uses a static permittivity of 10 to 39 by axis. Of three sites it is on the one that is lowest at a charge of −2, by 1.24 and 1.30 eV in PBEsol. Its other charges were started only there, and on another site its levels may differ. Of the ten sites that O has, only three were calculated.", "VASP then ran DD-RSH-CAM on seven of the defect's structures and on the perfect cell, with the atoms held. Those are the states that were stable in r²SCAN or might become so, and the hybrid hasn't tested any other charge. The valence-band top is the perfect cell's highest level, moved by r²SCAN's step from its k-point to the true top, and the gap of 4.9 eV is DD-RSH-CAM's by our DFT code. DD-RSH-CAM's share of exact exchange falls from 100% at short range to 23% at long range, which is the inverse of the crystal's electronic permittivity, and is half way between at 0.4 Å. Where a band edge is made of d levels whose shell isn't full, DD-RSH-CAM's gap can be far too wide: by 1 to 3 eV in the monoxides from MnO to NiO (Liu et al., 2020, J. Phys.: Condens. Matter 32, 015502). In our tests it is 0.7 eV too wide in TiO₂, whose shell is empty, and in LiCoO₂, whose cobalt has no moment, it is 6.5 eV where HSE06 gives 4.2.", "The study in r²SCAN has these doubts. The closed shell at a charge of +2 came out unstable beside a stable open one, from whose structure it wasn't started. So a lower form or spin of it may have been missed, and its energy and levels aren't settled. That charge may be the lowest in mid-gap, so the energy there isn't settled. The hybrid ran only on its structures, so a level beside a charge of +2 isn't settled here either.", "As the Fermi level rises through the gap, the defect's charge seems to go from +4 to +3, then +1, then −2. (+4/+3) lies 3.37 eV above the valence-band top and 1.57 eV below the conduction-band bottom. (+3/+1) isn't settled: at a charge of +2, a further electron may well be held like the one before it, but this method can't show by how much. Whatever that state's energy, the charges +3 and +1 cross 4.23 eV above the valence-band top and 0.72 eV below the conduction-band bottom. The charge of +1 may not be stable at all, since the state at a charge of +2 may lie lower. (+1/−2) lies 4.23 eV above the valence-band top and 0.72 eV below the conduction-band bottom. It takes more than one electron at once (negative U), and there the charge 0 lies 0.41 eV higher and −1 lies 0.52 eV higher.", "Counting from the valence-band top, the study from r²SCAN's energies, in HSE06's gap of 3.8 eV, has (+4/+3) at 2.88 eV; (+3/−2) at 3.08 eV. That puts (+4/+3) 0.88 eV and (+3/−2) 0.68 eV below HSE06's conduction-band bottom. Not all of that study's levels are settled.", "At a charge of −2, it has 3 Mo at 1.86 to 2.27 Å, where O had 3 Mo at 1.92 to 2.19 Å. At a charge of +1, with one unpaired electron and 77% of the atoms' spin on one Mo, it has 2 O at 1.35 to 1.53 Å and 1 Mo at 2.08 Å, where O had 3 Mo at 1.92 to 2.19 Å (of which 2 Mo are now 2.54 Å away), and lies 0.9 Å off the site, and 2 O atoms have moved 0.6 to 0.8 Å towards the defect's site. At a charge of +3, with one unpaired electron and 75% of the atoms' spin on one Mo, it has 2 O at 1.25 to 1.33 Å, where O had 3 Mo at 1.92 to 2.19 Å (of which 3 Mo are now 2.19 to 4.00 Å away), and lies 1.9 Å off the site, and one O atom has moved 1.6 Å towards the defect's site. At a charge of +4, it has 2 O at 1.26 to 1.34 Å, where O had 3 Mo at 1.92 to 2.19 Å (of which 3 Mo are now 2.20 to 4.03 Å away), and lies 1.9 Å off the site, and one O atom has moved 1.7 Å towards the defect's site.", "At a charge of +4, DD-RSH-CAM leaves a force of 3.2 eV/Å, net of any in the perfect cell, on an atom, so that state might gain up to some tenths of an eV by relaxing.", "These further numbers aren't settled. By DD-RSH-CAM's own states, at +4, +3, +2, +1, 0, −1 and −2, (+3/+2) lies 0.27 eV inside the conduction band.", "No charge more positive than +4 was calculated, though it may reach one, so a level may be missing. Only the nearest neighbours are listed, so longer bonds may be left out."]}, "run_times": {"this_property": ["Our DFT code, r²SCAN DFPT permittivity and Born charges with their ground state (56 atoms, 24 k-points, further k-points of its own for the field's response): 52 s on 16 vCPUs (AMD EPYC).", "Our DFT code, RPA@r²SCAN dielectric matrix at one q-point with its ground state (56 atoms, 2 k-points, 3,240 empty bands, 100 eV screening cutoff): 5.2 min on 16 vCPUs (AMD EPYC).", "Our DFT code, DD-RSH-CAM single point (56 atoms, 18 k-points): 6.8 min on 32 vCPUs (Intel Xeon).", "Our DFT code, DD-RSH-CAM's screened stand-in single point with band energies (56 atoms, 18 k-points, bands at 2 k-points): 11 min on 32 vCPUs (AMD EPYC).", "Our DFT code, r²SCAN single point (56 atoms, 18 k-points): 12 s on 16 vCPUs (AMD EPYC).", "Our DFT code, HSE06 single point with band energies (56 atoms, 18 k-points, bands at 2 k-points): 11 min on 32 vCPUs (AMD EPYC).", "Our DFT code, r²SCAN single point with band energies (56 atoms, 24 k-points, bands at 4 k-points): 20 s on 16 vCPUs (AMD EPYC).", "Our DFT code, r²SCAN DFPT Γ-point phonons, permittivity and Born charges with their ground state (56 atoms, 24 k-points, further k-points of its own for the field's response): 6.3 min on 16 vCPUs (AMD EPYC).", "pydefect, finite-size charge corrections, 34 runs: 2 to 4 s each on 4 vCPUs, summing to 94 s.", "Its runs, timed or not, include those on the perfect crystal, and the semilocal search for the defect's structures."]}}